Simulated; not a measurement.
{"formula": "KZr(HPO4)(PO4)", "space_group": "P2/c", "property": "orbital make-up of the electronic states", "method": {"name": "r²SCAN, with Löwdin's projections of the states", "program": "our DFT code", "known_error": "In our tests on 61 crystals, our DFT code and VASP agreed within 0.05 eV on a centre and 1 point on a share nine times in ten, but another choice of orbitals often changes a share by 10 to 60% of itself, and typically moves a centre by 0.1 eV, or by 0.3 for an early metal's d and 0.7 for a metal's p."}, "notes": ["Our DFT code projects the states on free atoms' orbitals, made orthogonal by Löwdin's method, and our own script averages over energy, so counts and shares are approximate.", "A shell's centre is the mean energy of the middle 80% of its filled states, over all its element's atoms, and its marks are the means around their 10% and 90% points. Its count includes its share of the bonds, so a formally empty shell has one too.", "What a shell has below the lowest energy that is counted, as in the 2s bands of N, O and F, is left out, so its count can be short.", "Energies are from the valence-band top, and states are counted down to −12 eV, or −17 for K 3p. A shell may have gaps between its marks, so its centre is a mean and needn't be a level. Weight in a distant band can pull a mark far out, and the centre too.", "The shares of the highest filled and the lowest empty state are means over any states that are degenerate with them. Those within 0.3 eV can differ, since a flatter band nearby can outweigh that state.", "The rest of the states lies in shells that aren't named, such as most elements' outer s, or in no orbital, as between the atoms. Most metals' empty p shells aren't projected on, so their neighbours' counts and shares take in part of that weight.", "The remaining notes are on the crystal's structure and ground state.", "The gap in r²SCAN is typically 20 to 30% too narrow, by our tests."], "structure": {"cell": {"a": 9.278, "b": 5.382, "c": 16.589, "beta": 114.28}, "sites": [["K", "2e", 0, 0.0244, 0.25], ["K", "2f", 0.5, 0.9381, 0.25], ["Zr", "4g", 0.2527, 0.2256, 0.4982], ["H", "4g", 0.2528, 0.4634, 0.2425], ["P", "4g", 0.1627, 0.2733, 0.111], ["P", "4g", 0.3347, 0.2747, 0.8847], ["O", "4g", 0.0126, 0.2408, 0.4098], ["O", "4g", 0.1942, 0.4925, 0.5698], ["O", "4g", 0.2263, 0.0418, 0.0839], ["O", "4g", 0.254, 0.296, 0.7846], ["O", "4g", 0.2548, 0.2913, 0.2142], ["O", "4g", 0.2639, 0.0554, 0.9161], ["O", "4g", 0.3126, 0.4857, 0.4285], ["O", "4g", 0.4874, 0.2223, 0.5865]], "relaxed_in": "r²SCAN", "starting_structure": "a calculated one from the Materials Project"}, "values": {"filled_shells": {"K 3p": {"electrons_per_atom": 6.0, "centre_eV": -10.91, "lower_mark_eV": -11.0, "upper_mark_eV": -10.9}, "Zr 4d": {"electrons_per_atom": 1.7, "centre_eV": -3.95, "lower_mark_eV": -7.3, "upper_mark_eV": -1.2}, "H 1s": {"electrons_per_atom": 0.4, "centre_eV": -7.45, "lower_mark_eV": -8.7, "upper_mark_eV": -4.0}, "P 3p": {"electrons_per_atom": 1.0, "centre_eV": -4.93, "lower_mark_eV": -6.6, "upper_mark_eV": -2.4}, "O 2p": {"electrons_per_atom": 5.0, "centre_eV": -2.65, "lower_mark_eV": -6.4, "upper_mark_eV": -0.4}}, "shares_within_0.3_eV_of_the_valence_band_top_percent": {"O 2p": 98, "the rest": 1}, "shares_within_0.3_eV_of_the_conduction_band_bottom_percent": {"Zr 4d": 80, "O 2p": 8, "P 3p": 6, "the rest": 6}, "shares_of_the_highest_filled_state_percent": {"O 2p": 99, "the rest": 1}, "shares_of_the_lowest_empty_state_percent": {"Zr 4d": 79, "P 3p": 8, "O 2p": 5, "the rest": 7}}, "ground_state": {"method": "r²SCAN", "program": "our DFT code", "energy_above_hull_meV_per_atom": 5, "magnetic_order": "none"}, "notes_on_the_results": {"notes": ["The highest energy at which K 3p holds most of the states is −10.82 eV, and the next band begins 1.95 eV above that."]}, "run_times": {"this_property": ["Our DFT code, r²SCAN single point with density of states (52 atoms, 45 k-points, 264-point k-mesh for the density of states): 1.8 min on 16 vCPUs (AMD EPYC)."]}}